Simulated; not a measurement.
{"formula": "NiPd6Ag2", "space_group": "Fmmm", "property": "relaxed structure and formation energy", "method": {"name": "r²SCAN", "program": "dft", "known_error": "On magnetic metals in our tests, it missed measured formation enthalpies by 0.08 eV per atom and volumes by 2% on average. Its competing phases and elements may have used any of our builds. Put on one zero, their energies agreed within 0.13 meV per atom in nine of ten, but about one magnetic run in fifty ended in another state."}, "notes": ["A learned potential took the relaxation's first steps, and DFT finished it. No distortion of lower symmetry was looked for, except any that an order of spins or orbitals brings, so the crystal may be unstable against one.", "The hull is built from a list of measured and predicted phases of these elements, in the same method. Most of those were relaxed by a learned potential and then loosely by DFT, which in a few left the potential's cell as it was.", "In our tests the cohesive energies of 22 transition metals missed by 0.4 eV per atom on average, and a compound carries its elements' errors in proportion.", "The states at the Fermi level are averaged over about 0.1 eV.", "A label such as Pd1 counts that element's sites, in the structure's order.", "The formation energy is relative to ferromagnetic fcc Ni, fcc Pd (ferromagnetic in r²SCAN, unlike the real metal; the moments lower that metal by about 10 meV per Pd atom) and fcc Ag.", "Our list of phases has no other structure of this formula, so none was compared.", "r²SCAN can give a metal moments that are too large, or that the real one lacks, and can choose the wrong order."], "caution": "Some of these results are doubtful; see the notes after them.", "values": {"formation_energy_eV_per_atom": 0.006, "energy_above_hull_meV_per_atom": 50, "cohesive_energy_eV_per_atom": 3.88, "band_gap_eV": 0.0, "states_at_fermi_level_per_eV_per_atom": 0.6, "unenhanced_sommerfeld_coefficient_mJ_per_K2_per_mol_of_atoms": 1.42, "density_g_per_cm3": 11.19, "volume_Å3_per_atom": 15.05, "magnetic_order": "ferromagnetic", "kind_of_order_is_decided_in_this_method": false, "net_moment_μB_per_formula_unit": 1.97, "dimensions_of_bonding": 3, "is_polar": false, "nearest_neighbours_Å": {"Pd–Ag": 2.73, "Ni–Pd": 2.74}, "neighbours": {"Ni": "8 Pd (4 at 2.74 and 4 at 2.75 Å) and 4 Ag at 2.76 Å [cuboctahedron]", "Pd1": "2 Ag at 2.73 Å, 2 Ni at 2.74 Å and 8 Pd (4 at 2.75, 2 at 2.77 and 2 at 2.83 Å) [cuboctahedron]", "Pd2": "1 Ni at 2.75 Å, 8 Pd at 2.75 to 2.83 Å and 3 Ag (2 at 2.77 and 1 at 2.81 Å) [cuboctahedron]", "Ag": "8 Pd (2 at 2.73, 4 at 2.77 and 2 at 2.81 Å), 2 Ni at 2.76 Å and 2 Ag at 2.80 Å [cuboctahedron]"}, "shortest_distances_of_other_pairs_Å": {"Ni–Ni": 3.92}, "lowest_mixture_of_other_formulas": [{"formula": "PdAg", "space_group": "R-3m", "share_of_atoms": 0.444, "formation_energy_eV_per_atom": -0.076, "structure_is_from": "the Materials Project"}, {"formula": "NiPd3", "space_group": "P4/mmm", "share_of_atoms": 0.444, "formation_energy_eV_per_atom": -0.023, "structure_is_by_analogy": true}, {"formula": "Pd", "share_of_atoms": 0.111}], "energy_above_that_mixture_meV_per_atom": 50}, "structure": {"cell": {"a": 3.923, "b": 11.765, "c": 11.737}, "sites": [["Ni", "4a", 0, 0, 0], ["Pd", "8i", 0, 0, 0.3367], ["Pd", "16m", 0, 0.1634, 0.167], ["Ag", "8h", 0, 0.3348, 0]], "relaxed_in": "r²SCAN", "before_relaxation": {"source": "a calculated one from the Alexandria database", "space_group": "Fmmm", "cell": {"a": 3.948, "b": 11.879, "c": 11.925}, "sites": [["Ni", "4a", 0, 0, 0], ["Pd", "8i", 0, 0, 0.3364], ["Pd", "16m", 0, 0.1637, 0.1674], ["Ag", "8h", 0, 0.3356, 0]]}}, "notes_on_the_results": {"notes": ["The magnetic order is undecided, since an order that lay near or below parallel spins in rougher runs has no final run on this structure.", "A distortion to a lower symmetry strains the crystal by up to 0.3% and shifts atoms by up to 0.02 Å, which is averaged out in the structure that is given."]}, "run_times": {"relaxation_and_ground_state": ["The learned potential PET-OMat, first guess at the structure, which DFT may not use (9 atoms): 11 s on 4 vCPUs (Intel Xeon).", "r²SCAN single point, 6 runs (9 atoms, spin-polarised): from 35 s (81 k-points) to 75 s (360 k-points, light settings) on 4 vCPUs (AMD EPYC), summing to 5.3 min.", "r²SCAN single point, 4 runs (spin-polarised): from 34 s (18 atoms, 135 k-points, light settings) to 50 s (9 atoms, 648 k-points) on 16 vCPUs (AMD EPYC), summing to 2.8 min.", "r²SCAN relaxation (9 atoms, 375 k-points, spin-polarised, 6 steps): 1.9 min on 16 vCPUs (AMD EPYC).", "r²SCAN single point (9 atoms, 225 k-points, light settings): 11 s on 4 vCPUs (AMD EPYC).", "r²SCAN single point, 5 runs (spin-polarised): from 38 s (18 atoms, 180 k-points, light settings) to 3.9 min (18 atoms, 384 k-points) on 16 vCPUs (AMD EPYC), summing to 9.7 min.", "r²SCAN relaxation, 3 runs (18 atoms, spin-polarised): from 1.7 min (144 k-points, 4 steps) to 5.6 min (384 k-points, 5 steps) on 16 vCPUs (AMD EPYC), summing to 10 min.", "r²SCAN single point with band energies, 2 runs (9 atoms, 726 k-points, bands at 394 k-points, spin-polarised): 78 to 84 s each on 16 vCPUs (AMD EPYC).", "Together these used 7.7 vCPU-hours."]}}